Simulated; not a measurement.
{"formula": "Y2ZnMnO6", "space_group": "P2_1/c", "property": "electric field gradients and quadrupole couplings", "method": {"name": "r²SCAN+U (U = 1.7 eV on Mn)", "program": "dft", "known_error": "In our tests on 74 crystals, none a known magnet or with a U, 83 quadrupole couplings lay typically 10% from the measured ones, but small ones can be far off, and in four salts with nearly degenerate d orbitals Fe's Mössbauer splittings were mostly 1.6 to 3 times too large."}, "notes": ["The gradients are for atoms at rest. Vzz is the tensor's principal value of largest size. A coupling is the size of eQVzz/h, for the isotope's tabulated quadrupole moment Q (Stone, IAEA, INDC(NDS)-0833, 2021). A site's number counts its element's sites in the structure's order.", "The gradients are those of the magnetic state, whose order, uneven filling of the orbitals or slight distortion can give a site a gradient or an asymmetry that the structure's symmetry forbids. Where it makes a site's atoms differ, the largest is given. An NQR line leaves out the hyperfine field of that order, which would split it.", "The remaining notes are on the crystal's structure and ground state.", "In our tests on oxides, the gap in r²SCAN with a U missed measured ones by 0.5 eV on average, and was about as often too wide as too narrow.", "r²SCAN+U can choose the wrong magnetic order, or give one to a crystal that really has none."], "structure": {"cell": {"a": 5.246, "b": 5.579, "c": 9.141, "beta": 124.71}, "sites": [["Y", "4e", 0.2298, 0.0713, 0.7487], ["Zn", "2a", 0, 0, 0], ["Mn", "2d", 0.5, 0, 0.5], ["O", "4e", 0.1518, 0.184, 0.4478], ["O", "4e", 0.2627, 0.7095, 0.4416], ["O", "4e", 0.3685, 0.0381, 0.2599]], "relaxed_in": "r²SCAN+U (U = 1.7 eV on Mn)", "starting_structure": "a calculated one from the Alexandria database"}, "values": {"sites": {"Y": {"Vzz_1e21_V_per_m2": -7.55, "asymmetry": 0.35}, "Zn": {"Vzz_1e21_V_per_m2": -1.66, "asymmetry": 0.77, "isotope": "67Zn", "quadrupole_coupling_size_MHz": 4.89, "highest_NQR_line_MHz": 1.34}, "Mn": {"Vzz_1e21_V_per_m2": 1.29, "asymmetry": 0.33, "Vzz_axis": "towards a neighbouring O", "isotope": "55Mn", "quadrupole_coupling_size_MHz": 10.3, "highest_NQR_line_MHz": 3.03}, "O1": {"Vzz_1e21_V_per_m2": 6.86, "asymmetry": 0.26, "isotope": "17O", "quadrupole_coupling_size_MHz": 4.25, "highest_NQR_line_MHz": 1.26}, "O2": {"Vzz_1e21_V_per_m2": 7.38, "asymmetry": 0.28, "isotope": "17O", "quadrupole_coupling_size_MHz": 4.57, "highest_NQR_line_MHz": 1.35}, "O3": {"Vzz_1e21_V_per_m2": 7.1, "asymmetry": 0.22, "isotope": "17O", "quadrupole_coupling_size_MHz": 4.4, "highest_NQR_line_MHz": 1.31}}}, "ground_state": {"method": "r²SCAN+U", "program": "dft", "energy_above_hull_meV_per_atom": 0, "magnetic_order": "ferromagnetic"}, "notes_on_the_results": {"notes": ["By Löwdin's projections, Mn's d orbitals hold 4.99 electrons, and dxy + dx²−y² − (dxz + dyz)/2 − dz² is +0.01, with z along the axis of Vzz. These counts move charge from anions to cations, so they compare only between sites with like neighbours, and to about 0.03 electron. A positive imbalance makes Vzz more positive, but uneven p orbitals, which aren't counted, often outweigh it."]}, "run_times": {"this_property": ["r²SCAN+U single point with electric field gradients (20 atoms, 192 k-points, spin-polarised): 38 s on 16 vCPUs (AMD EPYC).", "r²SCAN+U single point (20 atoms, 192 k-points, spin-polarised): 34 s on 16 vCPUs (AMD EPYC).", "Together these used 19 vCPU-minutes."]}}